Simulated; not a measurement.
{"formula": "Zr5Co2In4", "space_group": "Pbam", "property": "relaxed structure and formation energy", "method": {"name": "r²SCAN", "program": "dft", "known_error": "On magnetic metals in our tests, it missed measured formation enthalpies by 0.08 eV per atom and volumes by 2% on average. Its competing phases and elements may have used any of our builds. Put on one zero, their energies agreed within 0.13 meV per atom in nine of ten, but about one magnetic run in fifty ended in another state."}, "notes": ["A learned potential took the relaxation's first steps, and DFT finished it. No distortion of lower symmetry was looked for, except any that an order of spins or orbitals brings, so the crystal may be unstable against one.", "The hull is built from a list of measured and predicted phases of these elements, in the same method. Most of those were relaxed by a learned potential and then loosely by DFT, which in a few left the potential's cell as it was.", "In our tests the cohesive energies of 22 transition metals missed by 0.4 eV per atom on average, and a compound carries its elements' errors in proportion.", "The states at the Fermi level are averaged over about 0.1 eV.", "A label such as Zr1 counts that element's sites, in the structure's order.", "The formation energy is relative to ω-Zr (lower in r²SCAN than its usual form), ferromagnetic fcc Co (lower in r²SCAN than its usual form) and tetragonal In.", "Our list of phases has no other structure of this formula, so none was compared.", "r²SCAN puts the magnetic metals Cr, Fe and Co too low in energy beside many of their compounds, so one that has been made can seem unstable, most of all where that element is among its competing phases. In our tests, the formation energies of CoSb, Co₂P, Zr₂Co, HfCo₂, FeGe, FeSi and Cr₃Si lay about 0.1 to 0.2 eV per atom above measured ones, but those of Pt's alloys with Cr or Fe (CrPt₃, FePt, FePt₃ and Fe₃Pt) lay about as far below.", "r²SCAN can give a metal moments that are too large, or that the real one lacks, and can choose the wrong order."], "values": {"formation_energy_eV_per_atom": -0.428, "energy_above_hull_meV_per_atom": 0, "cohesive_energy_eV_per_atom": 4.75, "band_gap_eV": 0.0, "states_at_fermi_level_per_eV_per_atom": 0.31, "unenhanced_sommerfeld_coefficient_mJ_per_K2_per_mol_of_atoms": 0.74, "density_g_per_cm3": 7.89, "volume_Å3_per_atom": 19.77, "magnetic_order": "antiferromagnetic", "kind_of_order_is_decided_in_this_method": true, "net_moment_μB_per_formula_unit": 0.0, "dimensions_of_bonding": 3, "is_polar": false, "nearest_neighbours_Å": {"Zr–Co": 2.63, "Co–In": 2.78, "Zr–In": 3.03}, "neighbours": {"Zr1": "8 In (4 at 3.07 and 4 at 3.14 Å) and 4 Zr (2 at 3.08 and 2 at 3.34 Å) [cuboctahedron]", "Zr2": "2 Co at 2.63 Å (79° apart), 6 In (2 at 3.03, 2 at 3.07 and 2 at 3.14 Å) and 5 Zr at 3.08 to 3.57 Å", "Zr3": "4 Co (2 at 2.73 and 2 at 2.77 Å), 6 In (2 at 3.06, 2 at 3.16 and 2 at 3.18 Å) and 3 Zr (2 at 3.34 and 1 at 3.49 Å)", "Co": "6 Zr (2 at 2.63, 2 at 2.73 and 2 at 2.77 Å) and 3 In (1 at 2.78, 1 at 2.87 and 1 at 3.04 Å)", "In1": "2 Co at 2.78 and 3.04 Å, 8 Zr at 3.06 to 3.18 Å and 3 In (1 at 3.09 and 2 at 3.34 Å)", "In2": "1 Co at 2.87 Å, 8 Zr at 3.03 to 3.16 Å and 3 In (1 at 3.09 and 2 at 3.34 Å)"}, "shortest_distances_of_other_pairs_Å": {"Co–Co": 3.34}, "lowest_mixture_of_other_formulas": [{"formula": "Zr11Co4In9", "space_group": "Cmmm", "share_of_atoms": 0.909, "formation_energy_eV_per_atom": -0.409, "structure_is_from": "Alexandria"}, {"formula": "Zr3Co2In3", "space_group": "P-62m", "share_of_atoms": 0.061, "formation_energy_eV_per_atom": -0.395, "structure_is_from": "Alexandria"}, {"formula": "ZrCo", "space_group": "Pm-3m", "share_of_atoms": 0.03, "formation_energy_eV_per_atom": -0.318, "structure_is_from": "the Materials Project"}], "energy_above_that_mixture_meV_per_atom": -23}, "structure": {"cell": {"a": 7.537, "b": 17.292, "c": 3.336}, "sites": [["Zr", "2a", 0, 0, 0], ["Zr", "4g", 0.1386, 0.4163, 0], ["Zr", "4g", 0.2362, 0.722, 0], ["Co", "4h", 0.0508, 0.3053, 0.5], ["In", "4h", 0.0577, 0.8481, 0.5], ["In", "4h", 0.1952, 0.5679, 0.5]], "relaxed_in": "r²SCAN", "before_relaxation": {"source": "a guess, made by putting other elements into another crystal's structure, and relaxing or resizing it with learned potentials", "space_group": "Pbam", "cell": {"a": 7.522, "b": 17.193, "c": 3.367}, "sites": [["Zr", "2a", 0, 0, 0], ["Zr", "4g", 0.1376, 0.4145, 0], ["Zr", "4g", 0.2372, 0.7236, 0], ["Co", "4h", 0.0544, 0.3063, 0.5], ["In", "4h", 0.0554, 0.8484, 0.5], ["In", "4h", 0.195, 0.5682, 0.5]]}}, "notes_on_the_results": {"notes": ["The relaxed crystal is itself among the listed phases, one built by analogy with a form of Zr₅Rh₂In₄."]}, "run_times": {"relaxation_and_ground_state": ["The learned potential PET-OMat, first guess at the structure, which DFT may not use (22 atoms): 8 s on 4 vCPUs (AMD EPYC).", "r²SCAN single point (22 atoms, 20 k-points, spin-polarised): 64 s on 4 vCPUs (Intel Xeon).", "r²SCAN single point, 18 runs: from 20 s (22 atoms, 112 k-points, spin-polarised, light settings) to 4.1 min (44 atoms, 72 k-points, spin-polarised, light settings) on 16 vCPUs, summing to 21 min.", "r²SCAN relaxation, 3 runs (22 atoms, 96 k-points, spin-polarised): from 50 s (6 steps) to 57 s (5 steps) on 16 vCPUs (AMD EPYC), summing to 2.7 min.", "r²SCAN single point with band energies (22 atoms, 200 k-points, bands at 172 k-points, spin-polarised): 76 s on 16 vCPUs (AMD EPYC).", "Together these used 6.7 vCPU-hours."]}}